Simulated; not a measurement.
{"formula": "SrNiReO6", "space_group": "C2", "property": "magnetic ground state among collinear orders", "method": {"name": "r²SCAN+U (U = 2.4 eV on Ni)", "program": "dft", "known_error": "On oxides and halides with a U in our tests, it told rightly whether a magnet has a net moment or is an antiferromagnet in 158 of 184, missed measured ordered moments by 0.3 μB on average, and gave an order to 10 of 11 that really have none. Its competing phases and elements may have used any of our builds. Put on one zero, their energies agreed within 0.13 meV per atom in nine of ten, but about one magnetic run in fifty ended in another state."}, "notes": ["The moments are spins alone, and a site's is that within a sphere whose radius is about 0.4 of its atom's shortest bond.", "A label such as O1 counts that element's sites, in the structure's order.", "The values with spin–orbit coupling rest on a further run, with no atom moved and the spins started along c. All the others leave it out.", "In our tests on oxides, the gap in r²SCAN with a U missed measured ones by 0.5 eV on average, and was about as often too wide as too narrow."], "caution": "Some of these results are doubtful; see the notes after them.", "structure": {"cell": {"a": 5.205, "b": 8.668, "c": 5.317, "beta": 92.24}, "sites": [["Sr", "2a", 0, 0, 0], ["Ni", "2b", 0, 0.6777, 0.5], ["Re", "2b", 0, 0.3395, 0.5], ["O", "4c", 0.1162, 0.5144, 0.696], ["O", "4c", 0.1731, 0.2141, 0.7203], ["O", "4c", 0.1975, 0.8264, 0.6847]], "relaxed_in": "r²SCAN+U (U = 2.4 eV on Ni)", "starting_structure": "a calculated one from the Alexandria database"}, "values": {"magnetic_order": "ferromagnetic", "kind_of_order_is_decided_in_this_method": false, "net_moment_μB_per_formula_unit": 1.0, "magnetisation_T": 0.097, "site_moments_μB": {"Ni": 0.97, "O1": -0.07, "O2": 0.05}, "with_spin_orbit": {"sizes_of_spin_moments_μB": {"Ni": 0.97}, "net_spin_moment_μB_per_formula_unit": 1.0}, "without_it_on_the_same_k_points": {"sizes_of_spin_moments_μB": {"Ni": 0.97}, "net_spin_moment_μB_per_formula_unit": 1.0}, "list_of_orders": [{"order": "parallel spins", "energy_meV_per_magnetic_atom": 0}, {"order": "spins opposed in none of the Ni–Ni pairs at 5.06 Å and all at 5.32 Å", "energy_meV_per_magnetic_atom": 0.0}, {"order": "spins opposed in all of the Ni–Ni pairs at 5.06 Å and all at 5.32 Å", "energy_meV_per_magnetic_atom": 0.1}, {"order": "spins opposed in all of the Ni–Ni pairs at 5.06 Å and none at 5.32 Å", "energy_meV_per_magnetic_atom": 0.2}]}, "ground_state": {"method": "r²SCAN+U", "program": "dft", "energy_above_hull_meV_per_atom": 87}, "notes_on_the_results": {"notes": ["By their coarse meshes of k-points, the list's energies can be several meV off.", "The magnetic order is undecided, since the lowest states are too close to rank with confidence. One of them has opposed spins and no net moment, and the values are for another.", "This is the lowest state found from eight collinear starts. The list's distances and energies, per Ni, are from rougher runs with fewer k-points, on the structure relaxed from parallel spins. With the full k-points, and relaxed only where that promised a gain, the best other state lies within 0.1 meV per Ni of it. The gap depends on the order: in r²SCAN+U and on the same k-points, another state, with opposed spins and no net moment, has a gap that is 0.11 eV wider. In the rougher runs, an opposed order at +0.1 meV per Ni has a gap in r²SCAN+U that is 0.18 eV wider than parallel spins'. The list leaves out further states, from +1.3 up.", "The electrons with a U may settle in several states, and this is the lowest that a search found in this cell. A run that starts from free atoms' orbitals, with high parallel spins, ends instead in another insulating state with moments of 2.0 μB. That lies 94 meV per atom above the lowest state that a search of the orbitals finds, with both on a starting guess that a learned potential had relaxed and DFT hadn't."]}}